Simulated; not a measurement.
{"formula": "HfNbMn4", "space_group": "P-3m1", "property": "relaxed structure and formation energy", "method": {"name": "r²SCAN", "program": "dft", "known_error": "On magnetic metals in our tests, it missed measured formation enthalpies by 0.08 eV per atom and volumes by 2% on average. Its competing phases and elements may have used any of our builds. Put on one zero, their energies agreed within 0.13 meV per atom in nine of ten, but about one magnetic run in fifty ended in another state."}, "notes": ["A learned potential took the relaxation's first steps, and DFT finished it. No distortion of lower symmetry was looked for, except any that an order of spins or orbitals brings, so the crystal may be unstable against one.", "The values with spin–orbit coupling rest on a further run, with no atom moved and the spins started along c. All the others leave it out.", "The hull is built from a list of measured and predicted phases of these elements, in the same method. Most of those were relaxed by a learned potential and then loosely by DFT, which in a few left the potential's cell as it was.", "In our tests the cohesive energies of 22 transition metals missed by 0.4 eV per atom on average, and a compound carries its elements' errors in proportion.", "The states at the Fermi level are averaged over about 0.1 eV.", "A label such as Mn1 counts that element's sites, in the structure's order.", "The formation energy is relative to hcp Hf, bcc Nb and antiferromagnetic δ-Mn (lower in r²SCAN than its usual form).", "A non-collinear magnetic order, of which none was calculated, may be lower.", "r²SCAN can give a metal moments that are too large, or that the real one lacks, and can choose the wrong order.", "r²SCAN's large moments on Mn made several metals' volumes over 5% too large in our tests."], "caution": "Some of these results are doubtful; see the notes after them.", "values": {"formation_energy_eV_per_atom": -0.119, "energy_above_hull_meV_per_atom": 4, "cohesive_energy_eV_per_atom": 4.4, "band_gap_eV": 0.0, "states_at_fermi_level_per_eV_per_atom": 0.67, "unenhanced_sommerfeld_coefficient_mJ_per_K2_per_mol_of_atoms": 1.59, "density_g_per_cm3": 8.91, "volume_Å3_per_atom": 15.25, "magnetic_order": "antiferromagnetic", "kind_of_order_is_decided_in_this_method": true, "net_moment_μB_per_formula_unit": 0.0, "formation_energy_with_spin_orbit_eV_per_atom": -0.122, "band_gap_with_spin_orbit_eV": 0.0, "states_at_fermi_level_with_spin_orbit_per_eV_per_atom": 0.68, "dimensions_of_bonding": 3, "is_polar": false, "nearest_neighbours_Å": {"Mn–Mn": 2.47, "Nb–Mn": 2.91, "Hf–Mn": 2.94}, "neighbours": {"Hf": "12 Mn (6 at 2.94, 3 at 3.00 and 3 at 3.01 Å), 1 Nb at 2.97 Å and 3 Hf at 3.16 Å", "Nb": "12 Mn (3 at 2.91, 6 at 2.95 and 3 at 2.98 Å), 1 Hf at 2.97 Å and 3 Nb at 3.12 Å", "Mn1": "6 Mn at 2.56 Å and 6 Hf at 3.00 Å [icosahedron]", "Mn2": "6 Mn at 2.52 Å and 6 Nb at 2.98 Å [icosahedron]", "Mn3": "6 Mn at 2.47 to 2.62 Å, 3 Nb (1 at 2.91 and 2 at 2.95 Å) and 3 Hf (2 at 2.94 and 1 at 3.01 Å) [icosahedron]"}, "lowest_mixture_of_other_formulas": [{"formula": "HfNb3Mn8", "space_group": "Cm", "share_of_atoms": 0.667, "formation_energy_eV_per_atom": -0.088, "structure_is_from": "Alexandria"}, {"formula": "HfMn2", "space_group": "P6_3/mmc", "share_of_atoms": 0.333, "formation_energy_eV_per_atom": -0.192, "structure_is_from": "the Materials Project"}], "energy_above_that_mixture_meV_per_atom": 4}, "structure": {"cell": {"a": 5.089, "c": 8.16}, "sites": [["Hf", "2d", "1/3", "2/3", 0.0718], ["Nb", "2d", "1/3", "2/3", 0.4353], ["Mn", "1a", 0, 0, 0], ["Mn", "1b", 0, 0, 0.5], ["Mn", "6i", 0.1714, 0.8286, 0.7468]], "relaxed_in": "r²SCAN", "before_relaxation": {"source": "a calculated one, made by putting other elements into a structure from the Materials Project or the Crystallography Open Database and relaxing it with the learned potential PET-OMat", "space_group": "P-3m1", "cell": {"a": 4.843, "c": 8.033}, "sites": [["Hf", "2d", "1/3", "2/3", 0.066], ["Nb", "2d", "1/3", "2/3", 0.4385], ["Mn", "1a", 0, 0, 0], ["Mn", "1b", 0, 0, 0.5], ["Mn", "6i", 0.1713, 0.8287, 0.7459]]}}, "notes_on_the_results": {"notes": ["Another structure of this formula, one from Alexandria in space group F-43m, lies 54 meV per atom above the crystal.", "In its magnetic order, a distortion strains the crystal by up to 1.4% and shifts atoms by up to 0.09 Å, which is averaged out in the structure that is given."]}, "run_times": {"relaxation_and_ground_state": ["The learned potential PET-OMat, first guess at the structure, which DFT may not use (12 atoms): 7 s on 4 vCPUs (AMD EPYC).", "r²SCAN single point (12 atoms, 75 k-points, spin-polarised): 47 s on 4 vCPUs (Intel Xeon).", "r²SCAN relaxation, 7 runs (spin-polarised): from 15 s (12 atoms, 245 k-points, 4 steps) to 92 s (24 atoms, 120 k-points, 7 steps) on 16 vCPUs (AMD EPYC), summing to 6.8 min.", "r²SCAN single point, 8 runs (12 atoms, 288 k-points, light settings): from 14 s to 46 s (spin-polarised) on 4 vCPUs, summing to 3.8 min.", "r²SCAN single point, 25 runs (spin-polarised): from 14 s (12 atoms, 288 k-points, light settings) to 1.7 min (24 atoms, 144 k-points, light settings) on 16 vCPUs (AMD EPYC), summing to 13 min.", "r²SCAN single point with band energies (24 atoms, 240 k-points, bands at 192 k-points, spin-polarised): 2.6 min on 16 vCPUs (AMD EPYC).", "r²SCAN single point with density of states (24 atoms, 54 k-points, 432-point k-mesh for the density of states, spin-polarised): 44 s on 16 vCPUs (AMD EPYC).", "r²SCAN+SOC single point with density of states (24 atoms, 54 k-points, 432-point k-mesh for the density of states): 4.4 min on 16 vCPUs (AMD EPYC).", "Together these used 7.8 vCPU-hours."]}}